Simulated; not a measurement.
{"formula": "RbAg2VBr6", "space_group": "P1", "property": "refractive index and optical absorption", "method": {"name": "r²SCAN+U+rVV10 by independent particles, moved to HSE06's gap, without excitons, local fields, phonons or spin–orbit coupling", "program": "dft", "known_error": "We have no test on magnets, and in our tests on 54 other crystals with direct gaps over 1.2 eV, it missed the refractive index measured below the gap by 3% on average."}, "notes": ["HSE06 can hold up moments and open a false gap in a compound that is really a metal, as many with one d electron or a mixed valence are.", "The onsets share the error of HSE06's gap. In our tests on 44 magnetic insulators of 3d metals, HSE06 missed the measured gap, mostly an edge of absorption, by 0.7 eV on average, and was usually too wide.", "Coordinates of k are in the reciprocal axes of the conventional cell.", "The remaining notes are on the crystal's structure and ground state.", "In our tests on five chlorides and bromides, the gap in r²SCAN with a U was up to 1.5 eV too narrow.", "r²SCAN+U+rVV10 can choose the wrong magnetic order, or give one to a crystal that really has none.", "With a U, an order of the d orbitals can distort a crystal far more than it really does."], "caution": "Some of these results are doubtful; see the notes after them.", "structure": {"cell": {"a": 7.062, "b": 7.128, "c": 7.681, "alpha": 63.48, "beta": 63.62, "gamma": 60.6}, "sites": [["Rb", "1a", 0, 0, 0], ["Ag", "1a", 0.1844, 0.177, 0.446], ["Ag", "1a", 0.7128, 0.7168, 0.8443], ["V", "1a", 0.5231, 0.5298, 0.4081], ["Br", "1a", 0.1487, 0.7425, 0.6337], ["Br", "1a", 0.3719, 0.5201, 0.172], ["Br", "1a", 0.4702, 0.1437, 0.632], ["Br", "1a", 0.5227, 0.9211, 0.1726], ["Br", "1a", 0.749, 0.4614, 0.636], ["Br", "1a", 0.9195, 0.3824, 0.1722]], "relaxed_in": "r²SCAN+U+rVV10 (U = 1 eV on V)", "starting_structure": "a calculated one from the Alexandria database"}, "values": {"refractive_index_at_long_wavelengths": 2.06, "electronic_permittivity": 4.23, "refractive_index_at_589_nm": 2.03, "refractive_index_at_589_nm_by_polarisation": {"nearly perpendicular to the ab plane": 1.93, "at 13° from a": 2.02, "at 19° from b": 2.13}, "birefringence_at_long_wavelengths": 0.073, "birefringence_at_589_nm": 0.207, "abbe_number": null, "onset_of_direct_absorption_at_1_per_μm_eV": 1.83, "onset_above_band_gap_eV": 0.14, "onset_of_direct_absorption_at_10_per_μm_eV": 3.3, "direct_absorption_at_589_nm_per_μm": 4.4, "efficiency_of_an_ideal_solar_cell_0.5_μm_thick_by_direct_absorption_percent": 23.4}, "ground_state": {"method": "r²SCAN+U+rVV10", "program": "dft", "energy_above_hull_meV_per_atom": 70, "magnetic_order": "ferromagnetic", "kind_of_order_is_decided_in_this_method": false}, "notes_on_the_results": {"notes": ["Every transition is moved up by 1.15 eV, which makes the least direct gap 1.83 eV, as in HSE06. The band gap in HSE06 is 1.70 eV, and without phonons nothing is absorbed between the two.", "The transition across r²SCAN+U+rVV10's least direct gap, at the zone-boundary point k = (0.5, 0.5, 0), is weak: its Kane energy 2|p|²/m is 0.12 eV, as a mean over polarisations. No transition at that point up to 3.0 eV higher has a mean Kane energy of 1 eV.", "The polarisations' onsets lie close together: their spread, from where one reaches 1 per μm to where all do, is 0.08 eV.", "Up to 9 eV, the mean ε₂, smoothed by 0.1 eV, has peaks of 1.3 at 2.0 eV, 1.2 at 3.4 eV and 3.3 at 5.9 eV.", "Light of 589 nm lies above the direct gap, so the index there is the real part of a complex one, which we haven't tested and which can change fast with the wavelength. The mean index doesn't rise from 656 nm to 486, where it is 2.41 and 2.06, so it has no Abbe number.", "Sunlight (AM1.5G) offers 22.5 mA/cm² above the band gap of 1.70 eV, of which a film 500 nm thick on a mirror, with no reflection at its front, absorbs 18.2 by direct transitions. With only the radiative loss of a perfect absorber with that gap, a film's efficiency would be 23.4%. That is as uncertain as the absorption near the edge.", "The shift exceeds the gap that it corrects, so the strength of the absorption near the edge is uncertain. Where that absorption is strong, the index is uncertain too, even at long wavelengths. In a magnet one shift for all transitions is crude, and those within an ion's own shell, which colour many such crystals, are missing.", "The remaining notes are on the crystal's structure and ground state.", "The crystal's relaxation began in space group R3 with 10 atoms in the primitive cell, and didn't keep that symmetry.", "The magnetic order is undecided, since the lowest states are too close to rank with confidence. The spins lie 7.1 Å or more apart and hardly couple, so they would be paramagnetic at all but the lowest temperatures.", "The gap depends on the order: in r²SCAN+U+rVV10 and on the same k-points, another state, with opposed spins and no net moment, has a gap that is 0.07 eV wider."]}, "run_times": {"this_property": ["HSE06 single point with band energies (10 atoms, 3×3×3 k-mesh, bands at 8 k-points, spin-polarised): 76 s on 16 vCPUs (Intel Xeon).", "r²SCAN+U+rVV10 single point with independent-particle optics (10 atoms, 144 k-points, 72-point k-mesh for the optics, 109 bands, k·p interpolation between the k-points, spin-polarised): 88 s on 16 vCPUs (Intel Xeon).", "r²SCAN+U+rVV10 single point with independent-particle optics (10 atoms, 144 k-points, 1 k-point for the optics, 22 empty bands, spin-polarised): 2.4 min on 16 vCPUs (Intel Xeon).", "Together these used 81 vCPU-minutes."]}}